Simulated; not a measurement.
{"formula": "MgPdAgGa", "space_group": "F-43m", "property": "surface energy and work function", "of": {"face": "(1 0 0)", "termination": "half a plane of PdAg, with MgGa at 1.58 Å beneath it as cut"}, "method": {"name": "r²SCAN on a slab", "program": "dft", "known_error": "In our r²SCAN tests, work functions were 0.2 eV too low on average and up to 0.7 (37 faces of 16 crystals), and five elements' mean surface energies within 21% of measurement; compounds' are untested."}, "notes": ["The surface stress is rough: in our test on one face of a metal, it went from 0.8 to 1.9 N/m with the mesh and the thickness.", "The cut leaves half of one plane on each side, and a face that ends in a whole plane can have very different values.", "The cut breaks 20.0 Pd–Ag (3.16 Å), 10.0 Ag–Ga (2.74 Å), 10.0 Mg–Ag (2.74 Å), 10.0 Mg–Ga (3.16 Å), 10.0 Mg–Pd (2.74 Å) and 10.0 Pd–Ga (2.74 Å) bonds per nm², for the two new faces together.", "The slab is bare and stoichiometric. A learned potential (PET-OMat) chose its cut and starting positions, from which r²SCAN relaxed it. A reconstruction may have been missed, and no other thickness was tried."], "values": {"surface_energy_J_per_m2": 1.31, "work_function_eV": 4.24, "tensile_surface_stress_averaged_over_directions_N_per_m": 1.4, "outer_atoms_move_out_from_slab_middle_A": {"Pd": -0.3, "Ag": -0.14}}, "structure": {"cell": {"a": 6.327}, "sites": [["Mg", "4a", 0, 0, 0], ["Pd", "4c", 0.25, 0.25, 0.25], ["Ag", "4d", 0.75, 0.75, 0.75], ["Ga", "4b", 0.5, 0.5, 0.5]], "relaxed_in": "r²SCAN", "starting_structure": "a calculated one from the Open Quantum Materials Database", "slab": {"atoms": 40, "thickness_A": 15.8, "surface_cell": {"a": 6.33, "b": 6.33, "gamma": 90.0}}}, "ground_state": {"method": "r²SCAN", "program": "dft", "energy_above_hull_meV_per_atom": 40, "magnetic_order": "none"}, "notes_on_the_results": {"notes": ["Another cut of this face gives 1.25 J/m², as the mean of its two sides."]}, "run_times": {"this_property": ["The learned potential PET-OMat, first guess at the structure, which DFT may not use (4 atoms): 5 s on 4 vCPUs (AMD EPYC).", "The learned potential PET-OMat, screening and relaxations of candidate slabs, 3 runs (at most 112 atoms): from 35 s (1 face) to 2.5 min (8 faces) on 16 vCPUs, summing to 3.9 min.", "r²SCAN relaxation in a fixed cell, 5 runs (cell with vacuum): from 9 s (16 atoms, 81 k-points, 4 steps) to 52 s (32 atoms, 45 k-points, 4 steps) on 16 vCPUs, summing to 2.6 min.", "r²SCAN single point, 6 runs: from 13 s (16 atoms, 169 k-points, cell with vacuum) to 45 s (20 atoms, 169 k-points, cell with vacuum) on 16 vCPUs, summing to 3.5 min.", "r²SCAN single point, 4 runs: from 30 s (4 atoms, 3,042 k-points) to 60 s (4 atoms, 3,393 k-points) on 4 vCPUs (AMD EPYC), summing to 2.9 min.", "Together these used 2.8 vCPU-hours.", "These runs were for 5 cuts of its faces together."]}}